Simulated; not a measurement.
{"formula": "K3Cu3Th2S7", "space_group": "Cmcm", "property": "each d shell's own U and V, and the gap and moments with them", "method": {"name": "linear response for U and V in r²SCAN, starting from the crystal as relaxed in r²SCAN", "program": "dft", "settings": {"element": "Cu"}, "run_in": "r²SCAN+U+V", "as_run": ["Linear response in the DFT code, in r²SCAN, gives this crystal no U. Cu has a full d shell, with every orbital at least 96% filled, and a full shell barely responds to a shift of its levels, so that a U from it would mean nothing."], "in_general": "U, the repulsion within a d shell, and V, that with the ligands' p shells, come from their occupations' response to shifted levels, self-consistently in r²SCAN, on the ground state's structure and magnetic order. A U belongs to its functional and orbitals, here the 2+ ions'. Gaps missed measured ones by 0.4 eV on average in chlorides, bromides and chalcogenides, and 1 in oxides. MnF₂'s is over 3 eV too narrow. The DFT code calculates the states, their responses and each U and V. Our own scripts take means, gaps and orbitals' shares from its outputs, and the middle of any V that it gives only as a range.", "caveats": ["Its structure was published in Pbcn, which lies within 0.1 Å of Cmcm, the group used here."]}, "structure": {"cell": {"a": 4.057, "b": 14.172, "c": 24.698}, "sites": [["K", "4c", 0, 0.0693, 0.25], ["K", "8f", 0, 0.454, 0.5618], ["Cu", "4c", 0, 0.3417, 0.25], ["Cu", "8f", 0, 0.2627, 0.0372], ["Th", "8f", 0, 0.1904, 0.6418], ["S", "4c", 0, 0.7496, 0.25], ["S", "8f", 0, 0.1427, 0.532], ["S", "8f", 0, 0.1819, 0.1196], ["S", "8f", 0, 0.4346, 0.1728]], "relaxed_in": "r²SCAN", "starting_structure": "a calculated one from the Materials Project"}, "values": {"mean_U_by_linear_response_in_r²SCAN_in_eV": null, "mean_V_to_the_ligands_by_linear_response_in_r²SCAN_in_eV": null, "band_gap_by_r²SCAN+U+V_in_eV": null, "band_gap_by_r²SCAN+U_with_its_own_U_and_no_V_in_eV": null, "largest_moment_of_an_atom_by_r²SCAN+U+V_in_μB": null}, "notes_on_the_results": {"notes": ["Linear response in the DFT code, in r²SCAN, gives this crystal no U. Cu has a full d shell, with every orbital at least 96% filled, and a full shell barely responds to a shift of its levels, so that a U from it would mean nothing."]}, "run_times": {"this_calculation": ["r²SCAN+U+V ground state (30 atoms, 5 k-points): 7 s on 32 vCPUs (AMD EPYC)."]}}